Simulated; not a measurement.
{"material": "amorphous Ge₅₀Sb₁₁Se₃₉", "nominal_atomic_percent": {"Ge": 50.0, "Sb": 11.0, "Se": 39.0}, "how_its_cells_were_made": "A learned potential (a NEP) cooled 6 melts of about 100 atoms (starting temperature 1200 K) at 0.7 K/ps, under 0.3 GPa, and another, PET-MAD, annealed them. VASP, in r²SCAN+rVV10 without spin, then relaxed each glass's atoms and volume at 0 K. The melts were cooled under a load, which was chosen to bring six trial glasses near their measured densities. So fast a quench leaves more disorder than a real glass has, and the composition may really crystallise or unmix.", "cell": "Number 5 of 6. One cell's values scatter about the glass's.", "atoms_in_the_cell": {"Ge": 49, "Sb": 10, "Se": 38}, "structure": {"method": "A learned potential's quench, last relaxed in r²SCAN+rVV10 by our DFT code.", "cubic_cell_side_angstrom": 13.66, "positions_angstrom": {"Ge": [[3.92, 7.53, 8.62], [7.28, 5.65, 2.03], [1.65, 3.25, 5.04], [12.3, 2.48, 2.88], [11.91, 4.4, 4.44], [8.96, 7.43, 4.8], [10.04, 12.37, 4.7], [1.0, 5.88, 2.0], [3.2, 11.45, 13.04], [2.21, 1.43, 10.78], [3.36, 5.15, 2.57], [1.37, 12.59, 0.7], [4.45, 4.22, 8.62], [9.55, 5.02, 4.75], [11.63, 3.26, 11.63], [12.69, 9.35, 1.06], [12.18, 2.23, 8.13], [2.88, 9.21, 0.48], [0.31, 0.61, 7.18], [11.04, 7.01, 8.35], [12.2, 8.64, 3.35], [5.53, 10.22, 2.36], [6.83, 11.76, 13.26], [3.92, 0.13, 5.7], [12.3, 12.15, 3.65], [4.79, 4.17, 12.68], [9.64, 0.82, 8.0], [11.74, 5.78, 12.25], [0.86, 7.81, 0.44], [2.49, 1.73, 6.85], [10.81, 4.47, 8.2], [7.61, 2.71, 10.28], [9.99, 13.53, 11.85], [5.07, 5.79, 0.86], [12.76, 11.79, 1.26], [3.8, 1.9, 8.86], [3.86, 11.12, 8.86], [5.18, 8.03, 10.72], [5.09, 1.99, 0.02], [1.98, 12.54, 9.82], [2.06, 0.04, 2.79], [4.78, 7.96, 13.24], [10.83, 11.26, 9.73], [7.51, 0.56, 11.65], [10.83, 13.24, 0.51], [1.72, 2.63, 0.38], [5.7, 0.16, 9.15], [10.87, 6.47, 0.9], [5.96, 4.58, 10.51]], "Sb": [[10.76, 10.76, 6.76], [13.51, 6.55, 4.34], [3.64, 2.25, 2.36], [13.22, 3.97, 0.88], [5.61, 4.77, 6.26], [3.11, 5.58, 5.18], [12.61, 9.11, 10.68], [0.01, 0.7, 4.36], [8.97, 8.46, 7.28], [7.78, 12.95, 3.29]], "Se": [[5.74, 10.32, 10.21], [0.32, 6.92, 11.91], [7.2, 1.81, 8.0], [7.14, 6.65, 10.5], [0.48, 0.78, 13.07], [5.63, 7.31, 6.97], [13.19, 8.07, 8.32], [8.59, 5.96, 0.12], [5.15, 12.37, 1.46], [2.5, 5.65, 8.76], [9.88, 9.03, 3.33], [10.74, 8.75, 13.61], [9.49, 11.14, 11.73], [8.94, 11.73, 1.24], [7.4, 1.6, 0.28], [3.62, 8.86, 2.77], [5.28, 12.33, 7.1], [10.46, 7.45, 10.69], [13.25, 3.97, 6.45], [2.69, 9.36, 7.77], [11.91, 13.34, 10.38], [3.04, 12.12, 4.24], [6.89, 10.65, 4.22], [8.87, 12.1, 8.2], [4.27, 0.48, 12.03], [10.21, 0.96, 5.63], [0.52, 12.01, 7.93], [5.47, 1.55, 4.63], [6.8, 7.26, 3.76], [13.25, 10.26, 4.82], [10.33, 1.46, 1.96], [9.59, 4.18, 10.32], [8.1, 3.79, 3.3], [13.43, 3.34, 9.92], [8.78, 4.49, 6.94], [1.48, 10.67, 11.27], [6.75, 9.21, 0.46], [2.46, 4.01, 12.15]]}}, "density": {"method": "The volume that VASP's r²SCAN+rVV10 gave after the learned potential's quench.", "known_error": "It was about 4% under the measured density in 32 chalcogenide glasses and films.", "g_per_cm3": 5.07}, "thermal_conductivity": {"method": "Calculated by the harmonic theory of Allen and Feldman, in r²SCAN+rVV10 without spin, by our plane-wave PAW DFT code. That relaxed the cell's atoms again at its volume, to 0.003 eV/Å, and found its force constants by perturbation theory, at 300 eV and Γ. They were interpolated to 4×4×4 wavevectors. The long-ranged forces of the Born charges are left out in this cell, where the filled and empty levels at that k-point, which may be a defect's, lie within 0.5 eV, and the levels there are smeared by 0.05 eV. A mode's diffusivity sums its couplings to the others by the heat flux, and we gave that sum's delta function a Gaussian's standard deviation of 0.44 meV, which is four spacings of the lower half of the modes. The modes have Bose–Einstein statistics, and the structure is frozen at every temperature. Anharmonicity, the long free paths of sound waves, any electrons' heat and a film's interfaces are left out.", "known_error": "It usually reads low, and it failed its check on changes. For about 35 chalcogenide glasses and films at room temperature, it gave a median of about 0.75 of the measured value, and 0.6 to 1.15 for eight in ten. Most bulk selenides read about 0.7, as did Ge₂Sb₂Te₅, the best-measured film, while one laboratory's films and two Te-rich glasses mostly read high. It followed the changes among bulk Ge–Ga–Se glasses, but among like tellurides it did worse than assuming none. Other temperatures are unchecked, and many such glasses soften or crystallise below 600 K.", "at_300_k_w_per_m_k": 0.216, "along_x_y_and_z_at_300_k_w_per_m_k": [0.205, 0.223, 0.219], "by_temperature_w_per_m_k": {"100 K": 0.191, "150 K": 0.205, "200 K": 0.211, "250 K": 0.214, "300 K": 0.216, "400 K": 0.217, "500 K": 0.218, "600 K": 0.219}}, "run_times": ["r²SCAN+rVV10 relaxation, perturbation theory and Allen–Feldman sums in our DFT code (97 atoms): 969 s on 16 vCPUs (AMD EPYC)."]}